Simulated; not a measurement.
{"formula": "ZnSb2O6", "space_group": "P4_2/mnm", "property": "point defect", "of": {"defect": "Sb vacancy"}, "method": {"name": "HSE06 supercell at one k-point, with the atoms held where r²SCAN left them after a search in PBEsol, and corrected for its size", "program": "VASP 6.6.1, with our DFT code for the band gap and the permittivities, and pydefect 0.10.1 for the correction"}, "notes": ["Charges from +3 to −5 were calculated, in a supercell of 90 atoms whose images lie 10.4 Å apart. There, at one mean-value k-point, away from Γ, VASP relaxed 79 defect structures with PBEsol, and then, with r²SCAN, the best at each charge that the defect held. A relaxation stops, often at its first step in the second functional, once it is predicted to gain under 4 meV more in the first or 8 meV in the second, and that gain is counted. One that runs out of steps may have up to 50 meV left. The size correction (after Kumagai and Oba) uses a static permittivity of 10.0 to 12.6 by axis.", "The remaining notes are on the crystal's structure and ground state.", "The gap of an oxide of Zn, Cd, In or tetravalent Sn in r²SCAN is often half the real one."], "caution": "Some of these results are doubtful; see the notes after them.", "values": {"stable_charges": null, "transition_levels": null}, "structure": {"cell": {"a": 4.682, "c": 9.294}, "sites": [["Zn", "2a", 0, 0, 0], ["Sb", "4e", 0, 0, 0.3322], ["O", "4f", 0.3111, 0.3111, 0], ["O", "8j", 0.3007, 0.3007, 0.3267]], "relaxed_in": "r²SCAN", "starting_structure": "a measured one from the Crystallography Open Database"}, "ground_state": {"method": "r²SCAN", "program": "our DFT code", "energy_above_hull_meV_per_atom": 0, "magnetic_order": "none"}, "notes_on_the_results": {"notes": ["VASP then ran HSE06 on eight of the defect's structures and on the perfect cell, with the atoms held. Those are the states that were stable in r²SCAN or might become so, and the hybrid hasn't tested any other charge. The valence-band top is the perfect cell's highest level, moved by r²SCAN's step from its k-point to the true top, and the gap of 2.8 eV is HSE06's by our DFT code. These values leave out spin–orbit coupling, which hardly changes the ground state's gap.", "Its levels in HSE06 aren't settled, since not every run finished soundly.", "Counting from the valence-band top, the study from r²SCAN's energies, in the same gap, has (+2/0) at 1.30 eV; (0/−1) at 2.10 eV; (−1/−3) at 2.73 eV. Not all of that study's levels are settled.", "These further numbers aren't settled. By HSE06's own states, at +2, 0, −1, −2, −3 and −4, (+2/0) lies 1.31 eV above the valence-band top, and (0/−1) lies 0.83 eV below the conduction-band bottom."], "on_the_method": {"known_error": "This sort of defect wasn't checked systematically, but donors' levels deeper than 0.1 eV were 0.3 eV from measured ones on average, and anion vacancies' 0.5 eV."}}, "run_times": {"this_property": ["Our DFT code, r²SCAN single point (18 atoms, 75 k-points): 7 s on 4 vCPUs (Intel Xeon 6975P-C).", "Our DFT code, HSE06 single point with band energies (18 atoms, 75 k-points, bands at 2 k-points): 68 s on 16 vCPUs (AMD EPYC).", "Our DFT code, r²SCAN single point with band energies (18 atoms, 108 k-points, bands at 4 k-points): 11 s on 4 vCPUs (Intel Xeon Platinum 8488C).", "Our DFT code, r²SCAN DFPT Γ-point phonons, permittivity and Born charges with their ground state (18 atoms, 64 k-points, further k-points of its own for the field's response): 2.4 min on 4 vCPUs (AMD EPYC).", "pydefect, finite-size charge corrections, 111 runs: 2 to 4 s each on 4 vCPUs, summing to 4.4 min.", "Its runs, timed or not, include those on the perfect crystal, and the semilocal search for the defect's structures."]}}